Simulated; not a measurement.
{"formula": "PtHg2", "space_group": "P4/mmm", "property": "relaxed structure and ground state", "method": {"name": "r²SCAN0", "program": "dft", "in_general": "The crystal is relaxed with density functional theory in a plane-wave PAW code, using r²SCAN0, a hybrid of r²SCAN with a quarter of exact exchange, with spin. DFT starts from a learned potential's guess (PET-MAD or PET-OMat) where that lies near the starting structure, and from the starting structure too where the guess goes far. A few collinear magnetic orders are tried wherever a moment survives, and the relaxation keeps the starting symmetry unless such an order lowers it. All this is at 0 K, for perfectly ordered crystals, without zero-point energy, spin–orbit coupling, a Hubbard U or long-range dispersion forces. Here r²SCAN relaxes each crystal first and searches its magnetic orders. r²SCAN0 then relaxes it again on a coarser k-mesh, and its energy is corrected to the usual mesh by the change that r²SCAN shows between the two. In HSE06, where we tested it, that leaves an error of about 2 meV per atom in an insulator, and up to 20 in a metal. Where both functionals give a crystal no moments and a gap of over 0.15 eV, and r²SCAN shows that the coarser mesh displaces its structure, that is corrected in the same way."}, "notes": ["r²SCAN0 began from r²SCAN's result, and ran on a coarser k-mesh. Its energy is corrected to the usual mesh by the change that r²SCAN shows between the two, which in a metal leaves it uncertain by 5 to 20 meV per atom."], "structure": {"cell": {"a": 4.724, "c": 2.948}, "sites": [["Pt", "1a", 0, 0, 0], ["Hg", "2e", 0, 0.5, 0.5]], "relaxed_in": "r²SCAN0", "starting_structure": "a measured one from the Crystallography Open Database", "before_relaxation": {"space_group": "P4/mmm", "cell": {"a": 4.687, "c": 2.913}, "sites": [["Pt", "1a", 0, 0, 0], ["Hg", "2e", 0, 0.5, 0.5]]}}, "values": {"volume_Å3_per_atom": 21.93, "density_g_per_cm3": 15.05, "formation_energy_eV_per_atom": -0.21, "band_gap_eV": 0.0, "magnetic_order": "none"}, "measured": ["Measured at an unlisted temperature: a = 4.687 Å and c = 2.913 Å (Monatshefte für Chemie 84, 211, 1953; COD 1523216). The relaxed volume is 2.8% larger."], "notes_on_the_results": {"notes": ["Relaxed PtHg₂: space group P4/mmm, 3 atoms in the primitive cell, 21.93 Å³ per atom, 15.05 g/cm³", "Neighbours: Pt has 8 Hg at 2.78 Å and 2 Pt at 2.95 Å. Hg has 4 Pt at 2.78 Å and 6 Hg (2 at 2.95 and 4 at 3.34 Å).", "Formation energy: −0.210 eV per atom, from fcc Pt (space group Fm-3m, ferromagnetic in the lowest state that our search found in r²SCAN0, unlike the real metal) and bcc Hg (space group Im-3m; r²SCAN0 puts this form 18 meV per atom lower than α-Hg).", "Magnetism: no moments. No lower state with moments came from a search in r²SCAN, or from a start with high spins in r²SCAN0.", "r²SCAN had relaxed the crystal to 22.34 Å³ per atom.", "Band gap (r²SCAN0): none, so it is a metal."]}, "run_times": {"this_calculation": ["r²SCAN single point, 6 runs (3 atoms): from 2 s (539 k-points) to 13 s (3,168 k-points) on 4 vCPUs, summing to 44 s.", "r²SCAN relaxation (3 atoms, 576 k-points, 5 steps): 39 s on 4 vCPUs (Intel Xeon).", "r²SCAN relaxation (3 atoms, 3,000 k-points, 6 steps): 13 s on 16 vCPUs (AMD EPYC).", "r²SCAN0 single point, 3 runs (3 atoms, 539 k-points): from 25 s to 2.8 min (spin-polarised) on 16 vCPUs, summing to 5.0 min.", "r²SCAN0 relaxation (3 atoms, 539 k-points, 5 steps): 2.1 min on 16 vCPUs (AMD EPYC).", "Together these used 2.0 vCPU-hours."]}}